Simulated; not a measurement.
{"formula": "BaZn3(CO3)4", "space_group": "R32", "property": "band gap", "method": {"name": "HSE06, without phonons or spin–orbit coupling, but for the values that name the coupling", "program": "dft", "known_error": "In our tests on crystals other than halides to which it gave 4 to 6 eV, HSE06 missed 14 measured band gaps by 0.4 eV on average, nearly always too narrow, and 28 edges of absorption by as much, either way."}, "notes": ["HSE06's band edges were sought on its k-mesh, at points where the ground state's bands lie at or near their edges, and where its own levels pointed to a narrower gap. So a place that symmetry doesn't fix is usually taken from those bands, and is only rough.", "Coordinates of k are in the reciprocal axes of the conventional cell."], "structure": {"cell": {"a": 9.662, "c": 8.147}, "sites": [["Ba", "3a", 0, 0, 0], ["Zn", "9d", 0.5454, 0, 0], ["C", "3b", 0, 0, 0.5], ["C", "9e", 0.4519, 0, 0.5], ["O", "9e", 0.5874, 0, 0.5], ["O", "9e", 0.8661, 0, 0.5], ["O", "18f", 0.0093, 0.2131, 0.1995]], "relaxed_in": "r²SCAN", "starting_structure": "a calculated one from the Alexandria database"}, "values": {"band_gap_eV": 5.9, "gap_type": "indirect", "valence_top_at": "zone-boundary point k = (0, 1, 0.5)", "conduction_bottom_at": "near k = (0, 0, 0.64)", "least_direct_gap_eV": 6.06, "least_direct_gap_at": "near k = (0, 0, 0.82)", "band_gap_with_spin_orbit_eV": 5.9}, "ground_state": {"method": "r²SCAN", "program": "dft", "energy_above_hull_meV_per_atom": 55, "band_gap_eV": 4.52, "magnetic_order": "none"}, "notes_on_the_results": {"notes": ["Spin–orbit coupling doesn't change the gap in r²SCAN on this structure, and so is taken not to change HSE06's."]}, "run_times": {"this_property": ["HSE06 single point with band energies (20 atoms, 3×3×3 k-mesh, bands at 5 k-points): 29 s on 16 vCPUs (AMD EPYC).", "r²SCAN+SOC single point with band energies (20 atoms, 54 k-points, with a search for the band edges over many further k-points): 36 s on 16 vCPUs (AMD EPYC).", "Together these used 17 vCPU-minutes.", "Of these, the runs added for a study of the band edges with spin–orbit coupling (methods run: r²SCAN+SOC) used 9.6 vCPU-minutes.", "A calculation may also rest on runs that weren't added for it."]}}